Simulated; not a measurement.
{"formula": "MgZnNiMnTi4O12", "space_group": "P1", "property": "orbital make-up of the electronic states", "method": {"name": "r²SCAN+U (U = 2.4 eV on Ni, 1.7 eV on Mn and 1.4 eV on Ti), with Löwdin's projections of the states", "program": "our DFT code", "known_error": "In our tests on eleven compounds of Cr to Ni, VASP's U, which acts on other orbitals than our DFT code's, gave the d states 1 to 9 points more of the valence edge, in one made the lowest empty state another band's, and moved the d states' centre up by up to 0.4 eV and the anion's p down by up to 0.6 in the five where those were compared, while another choice of orbitals often changes a share by 10 to 60% of itself."}, "notes": ["Our DFT code projects the states on free atoms' orbitals, made orthogonal by Löwdin's method, and our own script averages over energy, so counts and shares are approximate.", "A shell's centre is the mean energy of the middle 80% of its filled states, over all its element's atoms, and its marks are the means around their 10% and 90% points. Its count includes its share of the bonds, so a formally empty shell has one too.", "What a shell has below the lowest energy that is counted, as in the 2s bands of N, O and F, is left out, so its count can be short.", "In our tests against measurement (in arXiv:1505.05245 and arXiv:2007.11150), r²SCAN put the d states of Zn and Cd 1.6 to 3.2 eV too high.", "Energies are from the valence-band top, and states are counted down to −12 eV, or −17 for Zn 3d. A shell may have gaps between its marks, so its centre is a mean and needn't be a level. Weight in a distant band can pull a mark far out, and the centre too.", "The U lowers the filled states of the shell that it acts on and raises the empty ones, so these figures depend on its size.", "The shares of the highest filled and the lowest empty state are means over any states that are degenerate with them. Those within 0.3 eV can differ, since a flatter band nearby can outweigh that state.", "The rest of the states lies in shells that aren't named, such as most elements' outer s, or in no orbital, as between the atoms. Most metals' empty p shells aren't projected on, so their neighbours' counts and shares take in part of that weight.", "The remaining notes are on the crystal's structure and ground state.", "In our tests on oxides, the gap in r²SCAN with a U missed measured ones by 0.5 eV on average, and was about as often too wide as too narrow.", "r²SCAN+U can choose the wrong magnetic order, or give one to a crystal that really has none."], "structure": {"cell": {"a": 5.082, "b": 5.494, "c": 8.808, "alpha": 105.41, "beta": 90.03, "gamma": 117.49}, "sites": [["Mg", "1a", -0.0001, -0.0001, 0.0005], ["Zn", "1a", 0.5075, 0.0196, 0.4975], ["Ni", "1a", 0.4415, 0.884, 0.1451], ["Mn", "1a", 0.9271, 0.8582, 0.6388], ["Ti", "1a", 0.1817, 0.3762, 0.3919], ["Ti", "1a", 0.2511, 0.501, 0.7512], ["Ti", "1a", 0.69, 0.3724, 0.8936], ["Ti", "1a", 0.7467, 0.5006, 0.2434], ["O", "1a", 0.0075, 0.675, 0.8016], ["O", "1a", 0.0301, 0.6711, 0.4262], ["O", "1a", 0.4113, 0.2052, 0.7072], ["O", "1a", 0.4272, 0.198, 0.3436], ["O", "1a", 0.4602, 0.1962, 0.0389], ["O", "1a", 0.4611, 0.6721, 0.6007], ["O", "1a", 0.5019, 0.6729, 0.2923], ["O", "1a", 0.5336, 0.6765, 0.9352], ["O", "1a", 0.8995, 0.1936, 0.2063], ["O", "1a", 0.9339, 0.1998, 0.8477], ["O", "1a", 0.9579, 0.2023, 0.5388], ["O", "1a", 0.9773, 0.6753, 0.1003]], "relaxed_in": "r²SCAN+U (U = 2.4 eV on Ni, 1.7 eV on Mn and 1.4 eV on Ti)", "starting_structure": "a calculated one from the Materials Project"}, "values": {"filled_shells": {"Zn 3d": {"electrons_per_atom": 9.9, "centre_eV": -5.35, "lower_mark_eV": -6.2, "upper_mark_eV": -3.1}, "Ni 3d": {"electrons_per_atom": 8.2, "centre_eV": -3.42, "lower_mark_eV": -5.9, "upper_mark_eV": -1.6}, "Mn 3d": {"electrons_per_atom": 5.1, "centre_eV": -2.21, "lower_mark_eV": -5.0, "upper_mark_eV": -0.1}, "Ti 3d": {"electrons_per_atom": 1.9, "centre_eV": -4.14, "lower_mark_eV": -5.9, "upper_mark_eV": -2.0}, "O 2p": {"electrons_per_atom": 5.1, "centre_eV": -3.54, "lower_mark_eV": -5.7, "upper_mark_eV": -1.7}}, "shares_within_0.3_eV_of_the_valence_band_top_percent": {"Mn 3d": 51, "O 2p": 37, "Ti 3d": 9, "the rest": 4}, "shares_within_0.3_eV_of_the_conduction_band_bottom_percent": {"Ti 3d": 75, "O 2p": 10, "Ni 3d": 9, "Mn 3d": 1, "the rest": 5}, "shares_of_the_highest_filled_state_percent": {"Mn 3d": 50, "O 2p": 39, "Ti 3d": 7, "the rest": 3}, "shares_of_the_lowest_empty_state_percent": {"Ti 3d": 73, "Ni 3d": 11, "O 2p": 8, "Mn 3d": 1, "the rest": 6}}, "ground_state": {"method": "r²SCAN+U", "program": "our DFT code", "energy_above_hull_meV_per_atom": 12, "magnetic_order": "antiferromagnetic"}, "run_times": {"this_property": ["Our DFT code, r²SCAN+U single point with density of states (40 atoms, 45 k-points, 462-point k-mesh for the density of states, spin-polarised): 8.0 min on 16 vCPUs (AMD EPYC)."]}}